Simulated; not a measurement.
{"formula": "C10H10Cd2N4O10", "space_group": "P2_1/c", "property": "band gap", "method": {"name": "HSE06, without phonons or spin–orbit coupling, but for the values that name the coupling", "program": "dft", "known_error": "In our tests on crystals other than halides to which it gave 4 to 6 eV, HSE06 missed 14 measured band gaps by 0.4 eV on average, nearly always too narrow, and 28 edges of absorption by as much, either way."}, "notes": ["HSE06's band edges were sought on its k-mesh, at points where the ground state's bands lie at or near their edges, and where its own levels pointed to a narrower gap. So a place that symmetry doesn't fix is usually taken from those bands, and is only rough.", "Coordinates of k are in the reciprocal axes of the conventional cell."], "caution": "The crystal's structure or ground state is in some doubt; see the notes after the results.", "structure": {"cell": {"a": 10.259, "b": 6.246, "c": 13.827, "beta": 127.7}, "sites": [["Cd", "4e", 0.2222, 0.1699, 0.187], ["C", "4e", 0.0135, 0.0501, 0.4551], ["C", "4e", 0.3102, 0.7182, 0.4611], ["C", "4e", 0.4454, 0.2331, 0.4932], ["C", "4e", 0.4143, 0.709, 0.6845], ["C", "4e", 0.4276, 0.7305, 0.5854], ["O", "4e", 0.0496, 0.5221, 0.71], ["O", "4e", 0.052, 0.0425, 0.6454], ["O", "4e", 0.0998, 0.2165, 0.4889], ["O", "4e", 0.2736, 0.6713, 0.6579], ["O", "4e", 0.4558, 0.2286, 0.7076], ["N", "4e", 0.4205, 0.2382, 0.3879], ["N", "4e", 0.3929, 0.7595, 0.9136], ["H", "4e", 0.0137, 0.5168, 0.7613], ["H", "4e", 0.0184, 0.1255, 0.8561], ["H", "4e", 0.1791, 0.694, 0.4054], ["H", "4e", 0.354, 0.2094, 0.5072], ["H", "4e", 0.3426, 0.7524, 0.8229]], "relaxed_in": "r²SCAN+rVV10", "starting_structure": "a measured one from the Crystallography Open Database"}, "values": {"band_gap_eV": 4.42, "gap_type": "indirect", "valence_top_at": "Γ", "conduction_bottom_at": "zone-boundary point k = (0.5, 0.5, 0)", "least_direct_gap_eV": 4.47, "least_direct_gap_at": "near k = (0.53, 0.37, −0.15)", "band_gap_with_spin_orbit_eV": 4.42}, "ground_state": {"method": "r²SCAN+rVV10", "program": "dft", "energy_above_hull_meV_per_atom": 128, "band_gap_eV": 3.5, "magnetic_order": "none"}, "notes_on_the_results": {"notes": ["Spin–orbit coupling doesn't change the gap in r²SCAN on this structure, and so is taken not to change HSE06's.", "The remaining notes are on the crystal's structure and ground state.", "The crystal's relaxation moved far from the starting structure.", "Its volume ends 8% smaller and its cell's b ends 10% shorter than in the measured structure from which it began. The calculation leaves out thermal and zero-point expansion."]}, "run_times": {"this_property": ["HSE06 single point with band energies (72 atoms, 12 k-points, bands at 7 k-points): 51 s on 32 vCPUs (AMD EPYC).", "r²SCAN single point, 2 runs (72 atoms): 9 s (18 k-points) and 22 s (54 k-points) on 16 vCPUs (AMD EPYC).", "r²SCAN single point with band energies, 2 runs (72 atoms, 18 k-points): 28 s (bands at 46 k-points) and 29 s (bands at 36 k-points) on 16 vCPUs (AMD EPYC).", "r²SCAN+SOC single point with band energies (72 atoms, 18 k-points, with a search for the band edges over many further k-points): 40 s on 16 vCPUs (AMD EPYC).", "Together these used 61 vCPU-minutes.", "Of these, the runs added for a study of the band edges with spin–orbit coupling (methods run: r²SCAN, r²SCAN+SOC) used 34 vCPU-minutes.", "A calculation may also rest on runs that weren't added for it."]}}